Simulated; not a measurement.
{"formula": "Cu3O2(AsF6)", "space_group": "C2/m", "property": "relaxed structure and formation energy", "method": {"name": "r²SCAN+rVV10", "program": "dft", "known_error": "On layered crystals in our tests, it missed measured formation enthalpies by 0.08 eV per atom and volumes by 1.9% on average; but in 131 F-rich crystals, r²SCAN+rVV10, mostly without a U, made every volume smaller than the measured one, by 6% on average. Its competing phases and elements may have used any of our builds. Put on one zero, their energies agreed within 0.13 meV per atom in nine of ten, but about one magnetic run in fifty ended in another state."}, "notes": ["A learned potential took the relaxation's first steps, and DFT finished it. No distortion of lower symmetry was looked for, except any that an order of spins or orbitals brings, so the crystal may be unstable against one.", "The hull is built from a list of measured and predicted phases of these elements, in the same method. Most of those were relaxed by a learned potential and then loosely by DFT, which in a few left the potential's cell as it was.", "In our tests the cohesive energies of 22 transition metals missed by 0.4 eV per atom on average, and a compound carries its elements' errors in proportion.", "A label such as Cu1 counts that element's sites, in the structure's order.", "Our list of phases has no other structure of this formula, so none was compared.", "r²SCAN binds monovalent Cu in oxides too weakly against divalent Cu and the metal, by about 0.1 eV for each Cu atom in our test against measurement. So it makes Cu₂O unstable against CuO and Cu, though the real one is stable.", "Without a U, r²SCAN+rVV10 can turn an insulating oxide or halide with moments into a metal.", "r²SCAN+rVV10 can give a metal moments that are too large, or that the real one lacks, and can choose the wrong order."], "caution": "Some of these results are doubtful; see the notes after them.", "structure": {"cell": {"a": 10.561, "b": 6.107, "c": 5.088, "beta": 91.48}, "sites": [["Cu", "2a", 0, 0, 0], ["Cu", "4e", 0.25, 0.25, 0], ["As", "2d", 0, 0.5, 0.5], ["O", "4i", 0.1642, 0, 0.9465], ["F", "4i", 0.4138, 0, 0.1999], ["F", "8j", 0.1001, 0.2985, 0.3813]], "relaxed_in": "r²SCAN+rVV10", "before_relaxation": {"source": "a calculated one from the Alexandria database", "space_group": "C2/m", "cell": {"a": 10.823, "b": 6.163, "c": 5.391, "beta": 93.84}, "sites": [["Cu", "2a", 0, 0, 0], ["Cu", "4e", 0.25, 0.25, 0], ["As", "2d", 0, 0.5, 0.5], ["O", "4i", 0.1634, 0, 0.9671], ["F", "4i", 0.4153, 0, 0.2026], ["F", "8j", 0.0997, 0.2963, 0.3943]]}}, "values": {"formation_energy_eV_per_atom": -1.563, "energy_above_hull_meV_per_atom": 166, "cohesive_energy_eV_per_atom": 3.77, "band_gap_eV": 0.0, "states_at_fermi_level_per_eV_per_atom": 0.24, "unenhanced_sommerfeld_coefficient_mJ_per_K2_per_mol_of_atoms": 0.56, "density_g_per_cm3": 4.17, "volume_Å3_per_atom": 13.67, "magnetic_order": "ferromagnetic", "kind_of_order_is_decided_in_this_method": false, "net_moment_μB_per_formula_unit": 2.0, "dimensions_of_bonding": 2, "is_polar": false, "nearest_neighbours_Å": {"As–F": 1.74, "Cu–O": 1.76}, "neighbours": {"Cu1": "2 O at 1.76 Å (180° apart)", "Cu2": "2 O at 1.79 Å (180° apart) and 4 F (2 at 2.50 and 2 at 2.55 Å)", "As": "6 F (4 at 1.74 and 2 at 1.76 Å) [AsF₆ octahedron]", "O": "3 Cu (1 at 1.76 and 2 at 1.79 Å)", "F1": "1 As at 1.76 Å and 2 Cu at 2.50 Å", "F2": "1 As at 1.74 Å and 1 Cu at 2.55 Å (As–F–Cu 138°)"}, "shortest_distances_of_other_pairs_Å": {"Cu–Cu": 3.05}, "lowest_mixture_of_other_formulas": [{"formula": "CuF2", "space_group": "P2_1/c", "share_of_atoms": 0.562, "formation_energy_eV_per_atom": -1.855, "structure_is_from": "the Materials Project"}, {"formula": "Cu3(AsO4)2", "space_group": "P2_1/c", "share_of_atoms": 0.271, "formation_energy_eV_per_atom": -1.12, "structure_is_from": "the Materials Project"}, {"formula": "AsF3", "space_group": "Pna2_1", "share_of_atoms": 0.167, "formation_energy_eV_per_atom": -2.296, "structure_is_from": "the Materials Project"}], "energy_above_that_mixture_meV_per_atom": 166}, "notes_on_the_results": {"notes": ["The states at the Fermi level are averaged over about 0.1 eV. Its bands overlap so little that this average may be what gives it most of them, so they and the Sommerfeld coefficient are only rough.", "Through its 2 O, Cu1 shares corners with 4 Cu (Cu–O–Cu 118°). Through its 2 O and 4 F, Cu2 shares edges with 2 Cu, and corners with 2 Cu (Cu–O–Cu 118°) and 4 As. Through its 6 F, As shares corners with 8 Cu.", "The strongest bonds, judged by their lengths, form layers and separate AsF₆ groups, and the shortest contact between those is Cu–F at 2.50 Å.", "The formation energy is relative to fcc Cu, grey As, O₂ molecules and F₂ molecules.", "The magnetic order is undecided, since the lowest states are too close to rank with confidence.", "It has no gap, as the valence and conduction bands overlap, by at least 0.20 eV."]}, "run_times": {"relaxation_and_ground_state": ["The learned potential PET-MAD, first guess at the structure, which DFT may not use (12 atoms): 16 s on 4 vCPUs (Intel Xeon).", "r²SCAN+rVV10 single point, 2 runs (12 atoms): 12 s (160 k-points, light settings) and 14 s (50 k-points, spin-polarised) on 4 vCPUs (AMD EPYC).", "r²SCAN+rVV10 single point, 14 runs (spin-polarised, light settings): from 9 s (12 atoms, 160 k-points) to 36 s (24 atoms, 120 k-points) on 16 vCPUs (AMD EPYC), summing to 3.7 min.", "r²SCAN+rVV10 relaxation, 4 runs (spin-polarised): from 27 s (12 atoms, 240 k-points, 7 steps) to 68 s (24 atoms, 288 k-points, 2 steps) on 16 vCPUs (AMD EPYC), summing to 2.7 min.", "r²SCAN+rVV10 single point with band energies, 4 runs (12 atoms, 576 k-points, spin-polarised): from 22 s (bands at 14 k-points) to 39 s (bands at 350 k-points) on 16 vCPUs (AMD EPYC), summing to 1.8 min.", "Together these used 2.2 vCPU-hours."]}}